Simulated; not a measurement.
{"formula": "La2MnVO6", "space_group": "P2_1/c", "property": "band gap", "method": {"name": "HSE06, without phonons or spin–orbit coupling", "program": "dft", "known_error": "In our tests on 44 magnetic insulators of 3d metals, HSE06 missed the measured gap, mostly an edge of absorption, by 0.7 eV on average, and was usually too wide."}, "notes": ["HSE06 can hold up moments and open a false gap in a compound that is really a metal, as many with one d electron or a mixed valence are.", "Coordinates of k are in the reciprocal axes of the conventional cell.", "The remaining notes are on the crystal's structure and ground state.", "r²SCAN+U can choose the wrong magnetic order, or give one to a crystal that really has none."], "caution": "The crystal's structure or ground state is in some doubt; see the notes after the results.", "values": {"band_gap_eV": 1.71, "gap_type": "direct", "valence_top_at": "zone-boundary point k = (0.5, 0, 0)", "conduction_bottom_at": "zone-boundary point k = (0.5, 0, 0)", "least_direct_gap_eV": 1.71, "sizes_of_the_largest_moments_within_atomic_spheres_μB": {"Mn": 4.14, "V": 0.89}}, "structure": {"cell": {"a": 5.586, "b": 5.614, "c": 9.73, "beta": 125.02}, "sites": [["La", "4e", 0.2559, 0.0416, 0.7485], ["Mn", "2a", 0, 0, 0], ["V", "2d", 0.5, 0, 0.5], ["O", "4e", 0.1749, 0.0207, 0.2598], ["O", "4e", 0.2614, 0.6969, 0.0438], ["O", "4e", 0.3537, 0.2248, 0.0466]], "relaxed_in": "r²SCAN+U (U = 1.7 eV on Mn and 1 eV on V)", "starting_structure": "a calculated one from the Materials Project"}, "ground_state": {"method": "r²SCAN+U", "program": "dft", "energy_above_hull_meV_per_atom": 0, "band_gap_eV": 0.71, "magnetic_order": "ferromagnetic", "kind_of_order_is_decided_in_this_method": false}, "notes_on_the_results": {"notes": ["Both edges belong to the majority spin.", "The remaining notes are on the crystal's structure and ground state.", "The magnetic order is undecided, since the lowest states are too close to rank with confidence.", "The gap depends on the order: in r²SCAN+U and on the same k-points, another state, with opposed spins and no net moment, has a gap that is 0.09 eV wider."]}, "run_times": {"this_property": ["HSE06 single point with band energies (20 atoms, 36 k-points, bands at 2 k-points, spin-polarised): 4.9 min on 16 vCPUs (AMD EPYC)."]}}